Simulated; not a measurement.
{"formula": "C16H15NO3S2", "space_group": "P-1", "property": "relaxed structure and formation energy", "method": {"name": "r²SCAN+rVV10", "program": "dft", "known_error": "On molecular and organic crystals with hydrogen in our tests, none with a Hubbard U, it put 14 formation energies 0.1 eV per atom below their measured enthalpies, and made volumes 5% too small, on average. Its competing phases and elements may have used any of our builds. Put on one zero, their energies agreed within 0.13 meV per atom in nine of ten, but about one magnetic run in fifty ended in another state."}, "notes": ["The hull is built from a list of measured and predicted phases of these elements, in the same method. Most of those were relaxed by a learned potential and then loosely by DFT, which in a few left the potential's cell as it was.", "The formation energy leaves out zero-point energy, which matters with so much hydrogen, and in our tests those of compounds rich in N–H bonds lay 0.06 to 0.19 eV per atom below their measured enthalpies.", "The cohesive energy is relative to free atoms, and not to free molecules.", "An organic compound can lie far above the hull and still keep, since its bonds change only over high barriers.", "The groups are judged by their atoms' distances, and leave out bonds to metals.", "A label such as C1 counts that element's sites, in the structure's order.", "The formation energy is relative to graphite, H₂ molecules, O₂ molecules, N₂ molecules and orthorhombic S₈.", "Our list of phases has no other structure of this formula, so none was compared.", "In a crystal of molecules, the gap in r²SCAN+rVV10 was typically 35 to 45% narrower than by G₀W₀ in our tests."], "values": {"formation_energy_eV_per_atom": -0.135, "energy_above_hull_meV_per_atom": 228, "cohesive_energy_eV_per_atom": 4.94, "band_gap_eV": 2.65, "gap_is_direct": true, "least_direct_gap_eV": 2.65, "density_g_per_cm3": 1.44, "volume_Å3_per_atom": 10.36, "magnetic_order": "none", "covalent_groups_of_non_metals_per_formula_unit": {"C16H15NO3S2": 1}, "dimensions_of_bonding": 0, "is_polar": false, "nearest_neighbours_Å": {"H–N": 1.03, "C–H": 1.08, "C–C": 1.36, "C–O": 1.36, "O–S": 1.44, "C–S": 1.71}, "neighbours": {"C1 and C14": "2 C at 1.38 to 1.43 Å (121 to 127° apart) and 1 S at 1.73 to 1.76 Å", "C2": "3 C (2 at 1.40 and 1 at 1.50 Å)", "C3, C5, C7, C8, C10, C13 and C16": "1 H at 1.08 to 1.09 Å and 2 C at 1.36 to 1.42 Å (C–C–C 106 to 121°)", "C4 and C15": "3 H at 1.09 to 1.10 Å and 1 C at 1.47 to 1.50 Å", "C6 and C12": "1 O at 1.36 to 1.37 Å and 2 C at 1.36 to 1.47 Å", "C9": "1 H at 1.08 Å, 1 C at 1.37 Å and 1 S at 1.71 Å (C–C–S 112°)", "C11": "2 C at 1.37 and 1.42 Å and 1 N at 1.41 Å", "H1, H2, H3, H4, H5, H6, H7, H8, H9, H10, H12, H13, H14 and H15": "1 C at 1.08 to 1.10 Å", "H11": "1 N at 1.03 Å, facing 1 O at 1.84 Å (N–H···O 175°)", "O1": "2 C at 1.36 and 1.37 Å (108° apart)", "O2 and O3": "1 S at 1.44 to 1.45 Å", "N": "1 H at 1.03 Å, 1 C at 1.41 Å and 1 S at 1.64 Å (C–N–S 118°)", "S1": "2 C at 1.71 and 1.73 Å (92° apart)", "S2": "2 O at 1.44 and 1.45 Å (120° apart), 1 N at 1.64 Å and 1 C at 1.76 Å"}, "lowest_mixture_of_other_formulas": [{"formula": "C", "share_of_atoms": 0.399}, {"formula": "H2O", "space_group": "R-3", "share_of_atoms": 0.243, "formation_energy_eV_per_atom": -1.067, "structure_is_from": "the Materials Project"}, {"formula": "CH4", "space_group": "I-43m", "share_of_atoms": 0.169, "formation_energy_eV_per_atom": -0.258, "structure_is_from": "the Materials Project"}, {"formula": "(NH4)2S5", "space_group": "P2_1/c", "share_of_atoms": 0.152, "formation_energy_eV_per_atom": -0.3, "structure_is_from": "the Materials Project"}, {"formula": "(NH4)2S", "space_group": "Fm-3m", "share_of_atoms": 0.037, "formation_energy_eV_per_atom": -0.377, "structure_is_from": "OQMD"}], "energy_above_that_mixture_meV_per_atom": 228}, "structure": {"cell": {"a": 8.601, "b": 9.143, "c": 11.012, "alpha": 105.73, "beta": 92.1, "gamma": 111.53}, "sites": [["C", "2i", 0.0003, 0.1429, 0.1367], ["C", "2i", 0.077, 0.3285, 0.5622], ["C", "2i", 0.0824, 0.3418, 0.6922], ["C", "2i", 0.0838, 0.7071, 0.5193], ["C", "2i", 0.154, 0.9687, 0.852], ["C", "2i", 0.1641, 0.1563, 0.1818], ["C", "2i", 0.2247, 0.3454, 0.5083], ["C", "2i", 0.2303, 0.3688, 0.766], ["C", "2i", 0.2428, 0.8203, 0.9587], ["C", "2i", 0.292, 0.9473, 0.9064], ["C", "2i", 0.3254, 0.2574, 0.1756], ["C", "2i", 0.3409, 0.0897, 0.2846], ["C", "2i", 0.3729, 0.37, 0.5802], ["C", "2i", 0.3746, 0.3807, 0.7087], ["C", "2i", 0.3797, -0.0052, 0.3613], ["C", "2i", 0.439, 0.2148, 0.2423], ["H", "2i", 0.0302, 0.6673, 0.2639], ["H", "2i", 0.0587, 0.6507, 0.5959], ["H", "2i", 0.1484, 0.8405, 0.5656], ["H", "2i", 0.165, 0.0624, 0.8064], ["H", "2i", 0.1698, 0.665, 0.4632], ["H", "2i", 0.2237, 0.3407, 0.4088], ["H", "2i", 0.2329, 0.3802, 0.8669], ["H", "2i", 0.3196, 0.7756, 0.0062], ["H", "2i", 0.323, 0.8621, 0.3128], ["H", "2i", 0.3328, 0.0176, 0.4528], ["H", "2i", 0.4288, 0.361, 0.0362], ["H", "2i", 0.4227, 0.0219, 0.9059], ["H", "2i", 0.4247, 0.7314, 0.7442], ["H", "2i", 0.4867, 0.3813, 0.5378], ["H", "2i", 0.4837, 0.967, 0.6197], ["O", "2i", 0.1734, 0.0529, 0.2481], ["O", "2i", 0.313, 0.5892, 0.2827], ["O", "2i", 0.4665, 0.6643, 0.1068], ["N", "2i", 0.3635, 0.3777, 0.1113], ["S", "2i", 0.0274, 0.7259, 0.9417], ["S", "2i", 0.433, 0.5728, 0.1983]], "relaxed_in": "r²SCAN+rVV10", "before_relaxation": {"source": "a measured one from the Crystallography Open Database", "space_group": "P-1", "cell": {"a": 8.671, "b": 9.409, "c": 11.261, "alpha": 104.56, "beta": 93.63, "gamma": 110.49}, "sites": [["C", "2i", 0.0139, 0.1555, 0.1359], ["C", "2i", 0.0683, 0.3215, 0.5651], ["C", "2i", 0.0796, 0.3406, 0.692], ["C", "2i", 0.0936, 0.7158, 0.5146], ["C", "2i", 0.1383, 0.9674, 0.8546], ["C", "2i", 0.1805, 0.1727, 0.1818], ["C", "2i", 0.2136, 0.3378, 0.5139], ["C", "2i", 0.2278, 0.3691, 0.7639], ["C", "2i", 0.2305, 0.8193, 0.9621], ["C", "2i", 0.2745, 0.9407, 0.9145], ["C", "2i", 0.3376, 0.2701, 0.1783], ["C", "2i", 0.3597, 0.1032, 0.279], ["C", "2i", 0.362, 0.3655, 0.5846], ["C", "2i", 0.3686, 0.3798, 0.7109], ["C", "2i", 0.4, 0.0014, 0.3484], ["C", "2i", 0.4516, 0.2246, 0.241], ["H", "2i", 0.0145, 0.6661, 0.2709], ["H", "2i", 0.0826, 0.6333, 0.5529], ["H", "2i", 0.1225, 0.8151, 0.5778], ["H", "2i", 0.1469, 0.0473, 0.8177], ["H", "2i", 0.1796, 0.7231, 0.4641], ["H", "2i", 0.21, 0.3297, 0.4297], ["H", "2i", 0.2328, 0.3811, 0.8487], ["H", "2i", 0.3073, 0.7916, 0.0028], ["H", "2i", 0.3532, 0.8927, 0.2979], ["H", "2i", 0.3538, 0.0112, 0.4239], ["H", "2i", 0.3611, 0.3629, 0.0364], ["H", "2i", 0.3857, 0.0045, 0.9192], ["H", "2i", 0.4325, 0.7294, 0.7468], ["H", "2i", 0.4571, 0.3746, 0.5483], ["H", "2i", 0.481, 0.9653, 0.6319], ["O", "2i", 0.192, 0.0684, 0.2445], ["O", "2i", 0.324, 0.5935, 0.2772], ["O", "2i", 0.472, 0.6607, 0.1056], ["N", "2i", 0.374, 0.389, 0.1163], ["S", "2i", 0.0203, 0.7194, 0.9416], ["S", "2i", 0.4403, 0.5748, 0.1968]]}}, "measured": ["Measured at 153 K: a = 8.671 Å, b = 9.409 Å, c = 11.261 Å, α = 104.56°, β = 93.63° and γ = 110.49° (Cheng et al., Organic & biomolecular chemistry, 2016; COD 7154999). The relaxed volume is 6.7% smaller. In the measured cell, the relaxed fractional coordinates put every atom but H within 0.24 Å of its measured place, and every H within 0.60 Å. A measured place of H is often rough, above all where it was found with X-rays, which hardly see H and put it too near the atom that it is bonded to."], "notes_on_the_results": {"notes": ["DFT reaches this structure both by itself and after a learned potential has taken the relaxation's first steps. No distortion of lower symmetry was looked for, except any that an order of spins or orbitals brings, so the crystal may be unstable against one.", "Its volume ends 7% smaller than in the measured structure from which it began. The calculation leaves out thermal and zero-point expansion.", "The strongest bonds, judged by their lengths, form separate C₁₆H₁₅O₃NS₂ groups, and the shortest contact between those is H–O at 1.84 Å. Between atoms other than H it is O–N at 2.87 Å.", "No moments survive from a start with parallel spins.", "The band gap is direct, at the zone-boundary point k = (0.5, −0.5, 0). The valence bands are as high at the zone-boundary point k = (0.5, 0, −0.5), to within 0.01 eV. Here k is in the reciprocal axes of the conventional cell."]}, "run_times": {"relaxation_and_ground_state": ["The learned potential PET-MAD, first guess at the structure, which DFT may not use (74 atoms): 85 s on 4 vCPUs (AMD EPYC).", "r²SCAN+rVV10 single point, 2 runs (74 atoms, 18 k-points, spin-polarised): 26 to 50 s each on 16 vCPUs (Intel Xeon).", "r²SCAN+rVV10 relaxation, 3 runs (74 atoms): from 28 s (60 k-points, 2 steps) to 71 s (8 k-points, 15 steps) on 16 vCPUs, summing to 2.6 min.", "r²SCAN+rVV10 single point with band energies, 3 runs (74 atoms, 18 k-points): from 47 s (bands at 70 k-points) to 60 s (bands at 15 k-points) on 16 vCPUs (Intel Xeon), summing to 2.6 min.", "Together these used 1.8 vCPU-hours."]}}